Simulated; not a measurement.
{"formula": "Cd3ZnSe4", "space_group": "P-43m", "property": "point defect", "of": {"defect": "Al on Zn's site"}, "method": {"name": "HSE06 supercell at one k-point, with the atoms held where r²SCAN+rVV10 left them after a search in PBEsol, and corrected for its size", "program": "VASP 6.6.1, with our DFT code for the band gap and the permittivities, and pydefect 0.10.1 for the correction", "known_error": "Twenty donors' levels were 0.13 eV from measured ones on average, but the eight deeper than 0.1 eV were 0.3 off and the worst 1.2."}, "notes": ["Charges from +1 to −1 were calculated, in a supercell of 48 atoms whose images lie 10.4 Å apart. There, at one mean-value k-point, away from Γ, VASP relaxed nine defect structures with PBEsol, and then, with r²SCAN+rVV10, the best at each charge that the defect held. A relaxation stops, often at its first step in the second functional, once it is predicted to gain under 4 meV more in the first or 8 meV in the second, and that gain is counted. One that runs out of steps may have up to 50 meV left. The size correction (after Kumagai and Oba) uses a static permittivity of 9.8.", "Only the nearest neighbours are listed, so longer bonds may be left out.", "A shallow level's depth isn't the hybrid's own, since the model takes its mass and permittivity from the study in r²SCAN.", "The remaining notes are on the crystal's structure and ground state.", "The gap in r²SCAN+rVV10 is typically 20 to 30% too narrow, by our tests."], "values": {"host_band_gap_eV": 1.7, "stable_charges": [1, 0], "transition_levels": [{"charges": "+1/0", "above_valence_band_eV": 1.68, "below_conduction_band_eV": 0.02, "kind": "shallow donor"}]}, "structure": {"cell": {"a": 5.984}, "sites": [["Cd", "3c", 0, 0.5, 0.5], ["Zn", "1a", 0, 0, 0], ["Se", "4e", 0.2376, 0.2376, 0.2376]], "relaxed_in": "r²SCAN+rVV10", "starting_structure": "a calculated one from the Materials Project"}, "ground_state": {"method": "r²SCAN+rVV10", "program": "our DFT code", "energy_above_hull_meV_per_atom": 9, "magnetic_order": "none"}, "notes_on_the_results": {"notes": ["VASP then ran HSE06 on two of the defect's structures and on the perfect cell, with the atoms held. Those are the states that were stable in r²SCAN or might become so, and the hybrid hasn't tested any other charge. The valence-band top is the perfect cell's highest level, moved by r²SCAN's step from its k-point to the true top, and the gap of 1.7 eV is HSE06's by our DFT code.", "As the Fermi level rises through the gap, the defect's charge goes from +1 to 0. (+1/0) is shallow: no deeper state of its electron was found, and a hydrogen-like model with a calculated band mass of 0.12 free-electron masses binds it by roughly 0.016 eV. No negative state was found to be stable in the gap.", "Counting from the valence-band top, the study from r²SCAN+rVV10's energies, in the same gap, has (+1/0) shallow, about 0.016 eV from the conduction-band bottom by a hydrogen-like model.", "At a charge of +1, it has 4 Se at 2.41 Å, where Zn had 4 Se at 2.46 Å."]}, "run_times": {"this_property": ["Our DFT code, r²SCAN single point, 2 runs (8 atoms): 8 s (54 k-points) and 8 s (256 k-points) on 4 vCPUs (AMD EPYC).", "Our DFT code, r²SCAN single point with band energies, 3 runs (8 atoms): from 5 s (5×5×5 k-mesh, bands at 4 k-points) to 9 s (54 k-points, bands at 19 k-points) on 4 vCPUs (AMD EPYC), summing to 21 s.", "Our DFT code, HSE06 single point (8 atoms, 5×5×5 k-mesh): 32 s on 16 vCPUs (AMD EPYC).", "Our DFT code, r²SCAN DFPT Γ-point phonons, permittivity and Born charges with their ground state (8 atoms, 108 k-points, 500-point k-mesh for the density and further k-points of its own for the field's response): 44 s on 16 vCPUs (AMD EPYC).", "pydefect, finite-size charge corrections, 9 runs: 2 to 3 s each on 4 vCPUs, summing to 20 s.", "Its runs, timed or not, include those on the perfect crystal, and the semilocal search for the defect's structures."]}}